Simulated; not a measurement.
{"formula": "Sr3CaTc2N6", "space_group": "P-3m1", "property": "relaxed structure and formation energy", "method": {"name": "r²SCAN", "program": "dft", "known_error": "On compounds other than oxides and halides in our tests, it missed measured formation enthalpies by 0.06 eV per atom and volumes by 1.6% on average. Its competing phases and elements may have used any of our builds. Put on one zero, their energies agreed within 0.13 meV per atom in nine of ten, but about one magnetic run in fifty ended in another state."}, "notes": ["A learned potential took the relaxation's first steps, and DFT finished it. No distortion of lower symmetry was looked for, except any that an order of spins or orbitals brings, so the crystal may be unstable against one.", "The hull is built from a list of measured and predicted phases of these elements, in the same method. Most of those were relaxed by a learned potential and then loosely by DFT, which in a few left the potential's cell as it was.", "In our tests the cohesive energies of 22 transition metals missed by 0.4 eV per atom on average, and a compound carries its elements' errors in proportion.", "The density takes Tc's mass number as 98.", "A label such as Sr1 counts that element's sites, in the structure's order.", "The formation energy is relative to fcc Sr (ferromagnetic in r²SCAN, unlike the real metal; the moments lower that metal by about 8 meV per Sr atom), fcc Ca, hcp Tc and N₂ molecules.", "Our list of phases has no other structure of this formula, so none was compared.", "Technetium has no stable isotope, so this crystal is radioactive.", "The gap in r²SCAN is typically 20 to 30% too narrow, by our tests."], "values": {"formation_energy_eV_per_atom": -0.828, "energy_above_hull_meV_per_atom": 43, "cohesive_energy_eV_per_atom": 4.89, "band_gap_eV": 1.32, "gap_is_direct": false, "least_direct_gap_eV": 1.44, "density_g_per_cm3": 4.33, "volume_Å3_per_atom": 18.64, "magnetic_order": "none", "dimensions_of_bonding": 3, "is_polar": false, "nearest_neighbours_Å": {"Tc–N": 1.76, "Ca–N": 2.38, "Sr–N": 2.61}, "neighbours": {"Sr1": "6 N at 2.61 Å", "Sr2": "9 N (6 at 3.06 and 3 at 3.47 Å) and 1 Tc at 3.34 Å", "Ca": "6 N at 2.38 Å [CaN₆ octahedron, angles 82 to 98°]", "Tc": "3 N at 1.76 Å [TcN₃, with angles of 117°]", "N": "1 Tc at 1.76 Å, 1 Ca at 2.38 Å and 4 Sr (1 at 2.61, 2 at 3.06 and 1 at 3.47 Å)"}, "shortest_distances_of_other_pairs_Å": {"Sr–Ca": 3.44}, "lowest_mixture_of_other_formulas": [{"formula": "Sr2TcN3", "space_group": "P-1", "share_of_atoms": 0.604, "formation_energy_eV_per_atom": -0.853, "structure_is_by_analogy": true}, {"formula": "SrCa2TcN4", "space_group": "Pbca", "share_of_atoms": 0.333, "formation_energy_eV_per_atom": -0.973, "structure_is_by_analogy": true}, {"formula": "SrTc2N4", "space_group": "Cmm2", "share_of_atoms": 0.049, "formation_energy_eV_per_atom": -0.584, "structure_is_from": "our own calculations"}, {"formula": "Tc3N", "space_group": "P-6m2", "share_of_atoms": 0.014, "formation_energy_eV_per_atom": -0.202, "structure_is_from": "the Materials Project"}], "energy_above_that_mixture_meV_per_atom": 43}, "structure": {"cell": {"a": 6.124, "c": 6.888}, "sites": [["Sr", "1a", 0, 0, 0], ["Sr", "2d", "1/3", "2/3", 0.2894], ["Ca", "1b", 0, 0, 0.5], ["Tc", "2d", "1/3", "2/3", 0.7743], ["N", "6i", 0.1701, 0.8299, 0.7264]], "relaxed_in": "r²SCAN", "before_relaxation": {"source": "a calculated one from the Alexandria database", "space_group": "P-3m1", "cell": {"a": 6.172, "c": 6.933}, "sites": [["Sr", "1a", 0, 0, 0], ["Sr", "2d", "1/3", "2/3", 0.2862], ["Ca", "1b", 0, 0, 0.5], ["Tc", "2d", "1/3", "2/3", 0.775], ["N", "6i", 0.1694, 0.8306, 0.7269]]}}, "notes_on_the_results": {"notes": ["Through its 6 N, Sr1 shares faces with 2 Ca, edges with 6 Sr, and corners with 6 Sr (Sr–N–Sr 166°) and 6 Tc. Through its 9 N, Sr2 shares faces with 3 Sr, 3 Ca and 1 Tc, edges with 3 Sr and 3 Tc, and corners with 9 Sr. Through its 6 N, Ca shares faces with 8 Sr, and corners with 6 Tc. Through its 3 N, Tc shares a face with 1 Sr, edges with 3 Sr, and corners with 3 Sr and 3 Ca.", "No moments survive from a start with parallel spins.", "The band gap is indirect, from A to K. The least direct gap lies at A."]}, "run_times": {"relaxation_and_ground_state": ["The learned potential PET-MAD, first guess at the structure, which DFT may not use (12 atoms): 16 s on 4 vCPUs (AMD EPYC).", "r²SCAN single point, 2 runs (12 atoms): 12 s (180 k-points) and 13 s (4×4×4 k-mesh, spin-polarised) on 4 vCPUs (Intel Xeon).", "r²SCAN relaxation (12 atoms, 4×4×4 k-mesh, 6 steps): 16 s on 4 vCPUs (Intel Xeon).", "r²SCAN single point with band energies, 2 runs (12 atoms, 4×4×4 k-mesh): 8 s (bands at 11 k-points) and 13 s (bands at 40 k-points) on 4 vCPUs (Intel Xeon).", "Together these used 5.2 vCPU-minutes."]}}